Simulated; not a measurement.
{"formula": "Ta3S2", "space_group": "Aem2", "property": "dilute substitutional solute", "of": {"solute": "O", "on_the_site_of": "S"}, "method": {"name": "r²SCAN supercell, relaxed in a fixed cell and corrected for its strain", "program": "dft", "known_error": "In pure non-magnetic metals, plain r²SCAN missed 22 measured heats of solution by 0.13 eV on average and up to 0.5, 32 changes of volume by 0.6 Å³ and up to 3.8, with transition metals' the worst, and 18 bindings with a vacancy by 0.07 eV and up to 0.2, and all three heats at saturation were 0.3 to 0.7 eV too high; no compound was checked."}, "notes": ["One atom of O took the place of one of S in a supercell of 60 atoms that repeats every 9.4 Å, and the atoms were relaxed in the fixed cell. Each of two unlike sites was calculated.", "An element's sites are numbered in the order in which the structure lists them.", "The values leave out spin–orbit coupling."], "caution": "Some of these results are doubtful; see the notes after them.", "values": {"replaces": "S", "site": ["S", "8d", 0.1717, 0.0412, 0.8773], "heat_of_solution_from_its_element_eV": -3.88, "chemical_potential_of_the_replaced_atom_for_that_heat_from_its_element_eV": -2.18, "heat_of_solution_at_saturation_eV": 0.48, "change_of_volume_Å3_per_solute_atom": -3.9}, "structure": {"cell": {"a": 7.497, "b": 17.327, "c": 5.645}, "sites": [["Ta", "4c", 0.0055, 0.25, 0], ["Ta", "4c", 0.3423, 0.25, 0.2669], ["Ta", "8d", 0.1045, 0.1082, 0.2517], ["Ta", "8d", 0.2802, 0.1669, 0.7445], ["S", "8d", 0.1717, 0.0412, 0.8773], ["S", "8d", 0.4155, 0.1172, 0.3749]], "relaxed_in": "r²SCAN", "starting_structure": "a measured one from the Crystallography Open Database"}, "ground_state": {"method": "r²SCAN", "program": "dft", "energy_above_hull_meV_per_atom": 0, "magnetic_order": "none"}, "notes_on_the_results": {"notes": ["Its heat of solution on S1 is −3.88 eV, counted from O₂ molecules, so dissolving it gives off heat. That is for the growth of the host that favours the solute most, with a chemical potential, counted from the element at 0 K, of −2.18 eV for S, in equilibrium with solid Ta₆S from the Materials Project. The heat would be −3.78 eV on S2. At saturation the heat on S1 is 0.48 eV, with chemical potentials, counted from the elements at 0 K, of −4.36 eV for O and −2.18 eV for S, in equilibrium with solid Ta₄O₅ (structure by analogy) and solid Ta₆S from the Materials Project. That heat depends on how stable solid Ta₄O₅ really is, for which only a predicted structure was used. The higher the heat at saturation, the less dissolves there. The other elements' sites weren't calculated, and may be cheaper.", "With the O on S1, relaxing moves the nearest atoms: 4 Ta by between 0.09 Å inwards and 0.07 Å outwards. The O ends 0.50 Å off the site, and as nearest neighbours has 4 Ta at 2.08 to 3.24 Å and 1 S at 2.95 Å. By the cell's stress and the host's bulk modulus, each atom of O would shrink the crystal by 3.9 Å³, or 21% of a mean atom's volume. This state has no moments, and no run started with one on the solute.", "On S2 the O would change the volume by −5.3 Å³, and has 4 Ta at 2.06 to 2.69 Å.", "No site between the atoms was calculated. Each cell was relaxed again after the O had been pushed 0.3 Å off its place, so that no symmetry could hold it. That gained no more than 0.02 eV. A lower form may still have been missed. Zero-point motion and the entropy of vibrations are left out.", "Only the neutral solute was calculated. The host's bands only touch or overlap slightly, so the real crystal may have a gap, and a charged solute may then cost less.", "The remaining notes are on the crystal's structure and ground state.", "The ground state's bands, in r²SCAN, touch or overlap only slightly, and that functional can close a real gap."]}, "run_times": {"this_property": ["Choice of a supercell: 2 s on 16 vCPUs (AMD EPYC).", "r²SCAN single point, 7 runs: from 78 s (20 atoms, 432 k-points) to 3.8 min (60 atoms, 144 k-points) on 16 vCPUs (AMD EPYC), summing to 15 min.", "r²SCAN relaxation in a fixed cell, 6 runs (60 atoms, 18 k-points): from 51 s (4 steps) to 96 s (7 steps) on 16 vCPUs (AMD EPYC), summing to 7.6 min.", "Together these used 6.0 vCPU-hours.", "Its runs, timed or not, include those on the perfect crystal, but not any shared ones behind its elements' energies and its competing phases."]}}